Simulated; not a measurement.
{"subject": "Diffusion of one Pt adatom on Ta(110) under 1.5% of biaxial compression", "series": ["Adatoms on Ta(110) under 1.5% of biaxial compression, in which the adatom changes", "Pt adatoms on Ta(110), under strain, in which the biaxial strain changes"], "substrate": "The cell has Ta₆₄ and one adatom, in 11.24 × 11.24 Å at 109°, and is 22.5 Å high. It was cut from the bcc crystal (a = 3.294 Å in r²SCAN+rVV10), with close-packed rows along x, and its lowest 32 atoms are held. The clean slab was relaxed in each semilocal method, also from one random shake, which found nothing lower by over 0.02 eV. No other reconstruction was tried, whatever the real face does.", "method": {"r²SCAN+rVV10": "Plane-wave PAW in the DFT code, with a cutoff of 570 eV (the middle of a smooth one), 3 × 3 k-points centred on Γ, Gaussian smearing of 0.15 eV extrapolated to zero, and a dipole correction. Sites and saddles were run without spin, unless a test of each found a lower magnetic state. Each site and saddle is converged to 0.03 eV/Å on DFT's own forces, and each saddle's DFT curvature along its path is negative or nearly zero, unless a doubt says otherwise. Forces had an SCF tolerance of 1e-6 eV an atom, which is looser than the default. Each energy had the default, and the program's search for lower electronic states.", "PBEsol": "Converged in the same way at its own lattice constant (-0.4%), with a cutoff of 420 eV. Its points began at r²SCAN+rVV10's, and it had no search of its own for other sites or paths.", "RPBE": "Converged in the same way at its own lattice constant (+1.4%), with a cutoff of 420 eV. Its points began at r²SCAN+rVV10's, and it had no search of its own for other sites or paths.", "search": "The learned potential PET-MAD-S v1.6.0 and then PET-OMAD-S v1.0.0, corrected to this case's 10 r²SCAN+rVV10 points, proposed the structures. From 6 unlike places it found 1 site and traced 2 paths between sites, and 2 exchanges with one surface atom, of which DFT followed the lowest if it came within about 0.6 eV of the hops. Every energy here is DFT's, but which sites a saddle joins, and the stability of each point in other directions, rest on that corrected potential. An exchange that DFT didn't follow can still end far below the adatom's lowest site.", "left_out": "The energies have no zero-point or thermal part, and no spin–orbit coupling. The cell is neutral, and the surface has no defects but those named."}, "known_errors": ["No measurement on a strained, capped, alloyed or partly covered metal was compared. Against 87 measured barriers on flat faces, mostly of metals, r²SCAN+rVV10's median error is 26% (0.08 eV), more often too high than too low, which misses our mark of 20%. Between cases that share an adatom or a substrate and differ by over 0.1 eV, it has the right order in 169 of 186 pairs, with a mean error of 47% of the mean difference. The measurements have errors too, and those of different laboratories sometimes differ severalfold. On the 67 that all three have, the median errors are 25% in r²SCAN+rVV10, 26% in PBEsol and 19% in RPBE.", "Against 26 measured adsorption energies of metal atoms, nearly all on metals, r²SCAN+rVV10's median error is 26% (0.53 eV; always guessing the measured median gives 15%), and it binds too strongly in 21. That misses our mark of 10%.", "A harder search from other starts, begun on another potential, was made for 24 random cases of this sort. It changed none of 31 barriers by over 0.03 eV, and 2 more had a value in only one of the searches. Rearranged structures are only met by chance, and it met one over 0.1 eV below the usual search's lowest in 1 of those cases. In one its lowest site was 1.6 eV (20%) higher.", "In 15 random cases on flat metals, two more layers with a finer k-mesh and more vacuum changed barriers by a mean of 0.01 eV (2% of their mean size) and at most 0.03 eV, and adsorption energies by a mean of 0.04 eV (1% or less of their mean size) and at most 0.14 eV. In 1 case the larger cell gave no barrier. In one more the two cells' lowest sites were unlike structures, 2.8 eV apart.", "In 11 random cases on flat metals, a wider cell changed barriers by a mean of 0.01 eV (3% of their mean size) and at most 0.07 eV, and adsorption energies by a mean of 0.04 eV (1% of their mean size) and at most 0.11 eV. In one more the two cells' lowest sites were unlike structures, 1.1 eV apart."], "meanings": "An adsorption energy is from the clean slab and the free atom, and is negative where the atom binds. A barrier for hopping is the highest saddle on the lowest route that was found from the adatom's lowest site to a copy of it, less that site's energy. A structure counts as rearranged, and not as a site, if an atom of the slab has left its place, or if the adatom lies over 2 Å below where it would touch the slab from above (by covalent radii).", "energies_eV": {"barrier for hopping, in the easiest direction": {"r²SCAN+rVV10": 0.643, "PBEsol": 0.649, "RPBE": 0.598}, "adsorption energy": {"r²SCAN+rVV10": -7.596, "PBEsol": -7.664, "RPBE": -6.537}}, "agreement_between_methods": ["The barrier for hopping spans 0.051 eV among these 3 methods, or 8% of their mean size.", "The adsorption energy spans 1.127 eV among these 3 methods, or 16% of their mean size.", "They agree on the sign of each energy that more than one of them gives."], "rates_per_second": {"about": "At 25, 100, 250 and 400 °C, for crossing one copy of that saddle from the site that its barrier counts from, by transition-state theory with no tunnelling or recrossing. Every method takes r²SCAN+rVV10's prefactors, which treat the adatom alone, on a held slab, as a quantum harmonic oscillator. The prefactors haven't been checked against measurements, and an error of 0.1 eV in a barrier changes a rate 49-fold at 25 °C and 5.6-fold at 400 °C.", "hopping, in the easiest direction": {"prefactor": "1.1e12, 1.1e12, 1.1e12, 1.1e12 (from vibrations of 1.1, 2.9 and 4.5 THz at the site, and 2.9 and 4.6 THz across the saddle)", "r²SCAN+rVV10": "1.5e1, 2.3e3, 7.2e5, 1.7e7", "PBEsol": "1.2e1, 1.9e3, 6.3e5, 1.6e7", "RPBE": "8.7e1, 9.4e3, 1.9e6, 3.7e7", "fastest_over_slowest": "7.3, 4.9, 3.1, 2.4"}}, "routes_in_r²SCAN+rVV10": {"barrier for hopping, in the easiest direction": "Routes of this height span the whole plane. On the corrected potential one of them has 1 move, of 2.8 Å, and advances by (-2.8, 0.0) Å."}, "sites_and_saddles_in_r²SCAN+rVV10": {"lowest site": {"place": "a long bridge (the lattice's own site)", "nearest_neighbours_A": "2 Ta at 2.53, 2 Ta at 2.87", "height_over_the_clean_slab's_outermost_atom_A": 1.87, "most_displaced_atom_of_the_slab": "Ta, by 0.11 Å", "adatom's_Bader_charge_e": -1.05, "adatom's_Hirshfeld_moment_muB": 0.0, "change_in_the_work_function_eV": -0.19, "atoms_around_the_adatom_A": "Pt 0.00 0.00 0.00; Ta 1.00 1.41 -1.85; Ta -1.00 -1.41 -1.85; Ta -1.83 1.30 -1.79; Ta 1.83 -1.30 -1.79; Ta 0.00 0.00 -4.13"}, "saddle of the hop": {"energy_over_the_lowest_site_eV": 0.643, "place": "a short bridge", "nearest_neighbours_A": "2 Ta at 2.48", "height_over_the_clean_slab's_outermost_atom_A": 1.92, "most_displaced_atom_of_the_slab": "Ta, by 0.14 Å", "adatom's_Bader_charge_e": -1.02, "adatom's_Hirshfeld_moment_muB": 0.0, "change_in_the_work_function_eV": -0.19, "adatom's_rough_share_of_the_motion_along_the_path": 0.94, "atoms_around_the_adatom_A": "Pt 0.00 0.00 0.00; Ta 1.53 0.00 -1.95; Ta -1.53 0.00 -1.95; Ta 0.44 2.58 -1.79; Ta -0.44 -2.58 -1.79; Ta 2.38 -2.68 -1.89; Ta -2.38 2.69 -1.89"}}, "clean_surface": {"work_function_eV": {"r²SCAN+rVV10": 5.06, "PBEsol": 4.91, "RPBE": 4.71}, "top_layer's_d_band_centre_from_the_Fermi_level_eV": {"r²SCAN+rVV10": {"Ta": 1.24}}}, "free_atom": {"moment_muB": {"r²SCAN+rVV10": 2.0, "PBEsol": 2.0, "RPBE": 2.0}, "has_fractional_occupations_in": ["PBEsol"]}, "run_times": ["r²SCAN+rVV10 relaxation of a bulk metal in the DFT code (1 atoms): 12 s on 8 vCPUs (AMD EPYC).", "r²SCAN+rVV10 relaxation of a clean slab (64 atoms): 818 s on 16 vCPUs (AMD EPYC).", "search for sites and paths on the learned potential PET-MAD-S v1.6.0 (65 atoms): 189 s on 8 vCPUs (AMD EPYC).", "r²SCAN+rVV10 single points that steer the search in the DFT code, 3 runs (65 atoms): 353 to 858 s each on 16 vCPUs (AMD EPYC, Intel Xeon).", "search for sites and paths on the learned potential PET-OMAD-S v1.0.0, corrected to the DFT points so far, 3 runs (65 atoms): 126 to 259 s each on 8 vCPUs (AMD EPYC, Intel Xeon).", "convergence of a site or saddle in the DFT code, with no result as it ran out of memory: 866 s on 16 vCPUs (AMD EPYC).", "r²SCAN+rVV10 points that settle a minimum, and its search for lower states, in the DFT code (65 atoms): 781 s on 32 vCPUs (Intel Xeon).", "r²SCAN+rVV10 points that settle a saddle, and its search for lower states, in the DFT code (65 atoms): 2,154 s on 16 vCPUs (AMD EPYC).", "r²SCAN+rVV10 single point of a clean slab, with the search for lower states, in the DFT code (64 atoms): 1,872 s on 16 vCPUs (AMD EPYC).", "r²SCAN+rVV10 states of a free atom in the DFT code (1 atoms): 323 s on 8 vCPUs (AMD EPYC).", "r²SCAN+rVV10 single points for the adatom's vibrations in the DFT code, 2 runs (65 atoms): 1,025 to 1,070 s each on 16 vCPUs (AMD EPYC 9755).", "PBEsol relaxation of a bulk metal in the DFT code (1 atoms): 8 s on 8 vCPUs (AMD EPYC).", "PBEsol relaxation of a clean slab, 2 runs (64 atoms): 75 to 944 s each on 16 vCPUs (AMD EPYC, AMD EPYC 9755).", "PBEsol single point of a clean slab, with the search for lower states, in the DFT code (64 atoms): 721 s on 16 vCPUs (Intel Xeon).", "PBEsol states of a free atom in the DFT code (1 atoms): 16 s on 8 vCPUs (AMD EPYC).", "PBEsol points that settle a minimum, and its search for lower states, in the DFT code (65 atoms): 496 s on 16 vCPUs (AMD EPYC).", "PBEsol points that settle a saddle, and its search for lower states, in the DFT code (65 atoms): 1,223 s on 16 vCPUs (Intel Xeon).", "RPBE relaxation of a bulk metal in the DFT code (1 atoms): 9 s on 8 vCPUs (AMD EPYC).", "RPBE relaxation of a clean slab, 2 runs (64 atoms): 109 to 583 s each on 16 vCPUs (AMD EPYC, Intel Xeon).", "RPBE single point of a clean slab, with the search for lower states, in the DFT code (64 atoms): 486 s on 16 vCPUs (AMD EPYC).", "RPBE states of a free atom in the DFT code (1 atoms): 24 s on 8 vCPUs (AMD EPYC).", "RPBE points that settle a minimum, and its search for lower states, in the DFT code (65 atoms): 553 s on 16 vCPUs (AMD EPYC).", "RPBE points that settle a saddle, and its search for lower states, in the DFT code (65 atoms): 1,523 s on 16 vCPUs (Intel Xeon)."]}